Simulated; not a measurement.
{"formula": "Ca3RuO6", "space_group": "P2_1/c", "property": "relaxed structure and formation energy", "method": {"name": "r²SCAN", "program": "dft", "known_error": "On oxides and halides in our tests, it missed measured formation enthalpies by 0.07 eV per atom and volumes by 1% on average. Its competing phases and elements may have used one too. Put on one zero, their energies agreed within 0.13 meV per atom in nine of ten, but about one magnetic run in fifty ended in another state."}, "notes": ["A learned potential took the relaxation's first steps, and DFT finished it. No distortion of lower symmetry was looked for, except any that an order of spins or orbitals brings, so the crystal may be unstable against one.", "The hull is built from a list of measured and predicted phases of these elements, in the same method. Most of those were relaxed by a learned potential and then loosely by DFT, which in a few left the potential's cell as it was.", "In our tests the cohesive energies of 22 transition metals missed by 0.4 eV per atom on average, and a compound carries its elements' errors in proportion.", "The states at the Fermi level are averaged over about 0.1 eV.", "A label such as Ca1 counts that element's sites, in the structure's order.", "The formation energy is relative to fcc Ca, hcp Ru and O₂ molecules.", "Without a U, r²SCAN can turn an insulating oxide or halide with moments into a metal.", "The calculation leaves out spin–orbit coupling, which is strong on Ru, and can change or remove the moments, and with them the order and any gap.", "r²SCAN can give a metal moments that are too large, or that the real one lacks, and can choose the wrong order."], "structure": {"cell": {"a": 5.511, "b": 5.788, "c": 9.641, "beta": 124.73}, "sites": [["Ca", "2a", 0, 0, 0], ["Ca", "4e", 0.2657, 0.0632, 0.7461], ["Ru", "2d", 0.5, 0, 0.5], ["O", "4e", 0.1592, 0.0478, 0.2749], ["O", "4e", 0.2735, 0.6791, 0.0555], ["O", "4e", 0.4009, 0.2242, 0.0688]], "relaxed_in": "r²SCAN", "before_relaxation": {"source": "a guess, made by putting other elements into another crystal's structure, and relaxing or resizing it with learned potentials", "space_group": "P2_1/c", "cell": {"a": 5.487, "b": 5.788, "c": 9.633, "beta": 124.54}, "sites": [["Ca", "2a", 0, 0, 0], ["Ca", "4e", 0.2644, 0.0626, 0.7458], ["Ru", "2d", 0.5, 0, 0.5], ["O", "4e", 0.1575, 0.0508, 0.2739], ["O", "4e", 0.269, 0.6764, 0.0527], ["O", "4e", 0.4032, 0.2231, 0.0706]]}}, "values": {"formation_energy_eV_per_atom": -2.408, "energy_above_hull_meV_per_atom": 8, "cohesive_energy_eV_per_atom": 5.37, "band_gap_eV": 0.0, "states_at_fermi_level_per_eV_per_atom": 0.38, "unenhanced_sommerfeld_coefficient_mJ_per_K2_per_mol_of_atoms": 0.89, "density_g_per_cm3": 4.17, "volume_Å3_per_atom": 12.64, "magnetic_order": "ferromagnetic", "kind_of_order_is_decided_in_this_method": true, "net_moment_μB_per_formula_unit": 2.0, "dimensions_of_bonding": 3, "is_polar": false, "nearest_neighbours_Å": {"Ru–O": 1.92, "Ca–O": 2.26}, "neighbours": {"Ca1": "6 O (2 at 2.26, 2 at 2.28 and 2 at 2.31 Å) [CaO₆ octahedron, angles 86 to 94°]", "Ca2": "8 O at 2.32 to 2.91 Å [1 more O at 3.35 Å]", "Ru": "6 O at 1.92 Å [RuO₆ octahedron]", "O1": "1 Ru at 1.92 Å and 3 Ca (1 at 2.28, 1 at 2.32 and 1 at 2.38 Å)", "O2": "1 Ru at 1.92 Å and 4 Ca at 2.26 to 2.81 Å", "O3": "1 Ru at 1.92 Å and 4 Ca (3 at 2.31 to 2.54 and 1 at 2.91 Å)"}, "shortest_distances_of_other_pairs_Å": {"Ca–Ca": 3.19, "Ca–Ru": 3.23}, "lowest_mixture_of_other_formulas": [{"formula": "Ca4Ru2O9", "space_group": "P2_1/c", "share_of_atoms": 0.75, "formation_energy_eV_per_atom": -2.36, "structure_is_by_analogy": true}, {"formula": "CaO2", "space_group": "C2/c", "share_of_atoms": 0.15, "formation_energy_eV_per_atom": -2.161, "structure_is_from": "OQMD"}, {"formula": "CaO", "space_group": "Fm-3m", "share_of_atoms": 0.1, "formation_energy_eV_per_atom": -3.219, "structure_is_from": "the Materials Project"}], "energy_above_that_mixture_meV_per_atom": 8}, "notes_on_the_results": {"notes": ["Through its 6 O, Ca1 shares faces with 2 Ca, edges with 4 Ca, and corners with 2 Ca (Ca–O–Ca 112°) and 6 Ru. Through its 8 O, Ca2 shares faces with 1 Ca and 1 Ru, edges with 6 Ca and 2 Ru, and corners with 7 Ca and 1 Ru. Through its 6 O, Ru shares faces with 2 Ca, edges with 4 Ca, and corners with 8 Ca.", "Another structure of this formula, one from OQMD in space group R-3, lies 2 meV per atom above the crystal, which counts as a tie, and its volume is about 8% larger.", "The relaxed crystal is itself among the listed phases, one built by analogy with a form of Ca₃ReO₆."]}, "run_times": {"relaxation_and_ground_state": ["The learned potential PET-MAD, first guess at the structure, which DFT may not use (20 atoms): 12 s on 4 vCPUs (AMD EPYC).", "r²SCAN single point (20 atoms, 36 k-points, spin-polarised): 15 s on 4 vCPUs (AMD EPYC).", "r²SCAN single point, 19 runs: from 5 s (20 atoms, 120 k-points, light settings) to 7.0 min (80 atoms, 144 k-points, spin-polarised) on 16 vCPUs, summing to 17 min.", "r²SCAN relaxation, 5 runs (spin-polarised): from 21 s (40 atoms, 36 k-points, 5 steps) to 2.4 min (80 atoms, 40 k-points, 6 steps) on 16 vCPUs (AMD EPYC), summing to 6.4 min.", "r²SCAN single point with band energies, 3 runs (20 atoms, 576 k-points, spin-polarised): from 51 s (bands at 37 k-points) to 74 s (bands at 261 k-points) on 16 vCPUs (AMD EPYC), summing to 3.1 min.", "Together these used 7.1 vCPU-hours."]}}